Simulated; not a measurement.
{"material": "Na(110) on Al₂O₃(0001) (corundum structure)", "family": "metal films on ceramics with which they would react", "design": {"metal": "Na(110)", "substrate": "Al2O3(0001)"}, "interface": "Na(110) on Al₂O₃(0001) (corundum structure)", "metal_structure": "bcc", "model": "A clean film on a clean face, at 0 K. It is strained to a common cell with at least six of its atoms to a layer, and never to a smaller one or a multiple of that, even where the two lattices match, so it usually meets the face at many different sites. The work of adhesion is the work to part them, or twice the metal's surface energy if that is less. The contact angle follows from it by the Young–Dupré equation.", "method": "r²SCAN+rVV10 with PAW at 450 eV, in the DFT code. The learned potential PET-MAD searched for the face's reconstruction and the film's placing, and DFT relaxed the lowest that it found, with the ceramic's lower half held and the film's outer layers rigid. There is no dipole correction. Each material's crystal and surface energy, and an insulator's band edges, were calculated once beforehand, and aren't among this design's timed runs.", "check_against_measurements": {"summary": "This method failed its check. On 45 pairs that would react, changes in the work of adhesion were 1.3 J/m² from those of liquid drops, mostly read at second hand, where 0.45 was allowed and predicting none gives 0.94. Under half of the large changes had the right sign. The drops' works were divided by 0.78, for temperature. A real drop lies on the products of its reaction, while this film lies on the unreacted crystal. The angle was not scored, and the height and any barrier are unchecked.", "properties": {}}, "caution": "Some of these results are doubtful; see the notes after them.", "work_of_adhesion_J_per_m2": 0.53, "work_to_part_J_per_m2": 1.12, "work_to_part_before_sides_relax_J_per_m2": 2.08, "work_to_part_by_PET_MAD_J_per_m2": 1.04, "given_back_as_sides_relax_J_per_m2": {"film": 0.18, "ceramic": 0.79}, "contact_angle_degrees": 0, "metal_surface_energy_J_per_m2": 0.26, "ceramic_surface_energy_mean_of_both_faces_J_per_m2": 2.13, "first_layer_above_highest_ceramic_atom_angstrom": 1.32, "first_layer_to_nearest_ceramic_atom": {"Na–Al": {"least_angstrom": 2.92, "mean_angstrom": 3.01, "film_atoms": 8, "film_atoms_near_the_least": 8, "near_means_within_angstrom": 0.35}, "Na–O": {"least_angstrom": 2.25, "mean_angstrom": 2.41, "film_atoms": 8, "film_atoms_near_the_least": 6, "near_means_within_angstrom": 0.35}}, "in_the_top_angstrom_of_a_cell_of_the_bare_face": "1 Al and 3 O", "area_angstrom2": 97.8, "film_principal_strains": [-0.0021, -0.0223], "angle_as_laid_between_film_shortest_in_plane_bond_and_face_shortest_repeat_degrees": 25.3, "k_mesh": [3, 2, 1], "electron_barrier_with_HSE06_edges_eV": 2.61, "ceramic_HSE06_gap_on_its_mesh_eV": 8.16, "barrier_range_over_the_middle_atoms_eV": 0.98, "barrier_definition": "The bulk's HSE06 conduction edge, lined up on the electrostatic potential at the slab's middle atoms, less the slab's r²SCAN+rVV10 Fermi level. The range is the span of those atoms' line-ups. That span is between single sites of a thin, relaxed slab, and isn't the mean's error. In 173 test designs the innermost atoms alone moved the mean by at most about 0.25 eV.", "bulk_HSE06_and_r2SCAN_edges_seconds_on_16_CPUs": 27, "structure_relaxed_by_PET_MAD": {"cell_angstrom": [[0.0, 8.231, 0.0], [-11.88, 4.115, 0.0], [0.0, 0.0, 28.881]], "elements": ["Al", "Al", "Al", "Al", "Al", "O", "O", "O", "O", "O", "O", "O", "O", "O", "O", "O", "O", "O", "O", "O", "Al", "Al", "Al", "Al", "Al", "Al", "Al", "Al", "Al", "Al", "O", "O", "O", "O", "O", "O", "O", "O", "O", "O", "O", "O", "O", "O", "O", "Al", "Al", "Al", "Al", "Al", "Al", "Al", "Al", "Al", "Al", "O", "O", "O", "O", "O", "O", "O", "O", "O", "O", "O", "O", "O", "O", "O", "Al", "Al", "Al", "Al", "Al", "Al", "Al", "Al", "Al", "Al", "O", "O", "O", "O", "O", "O", "O", "O", "O", "O", "O", "O", "O", "O", "O", "Al", "Al", "Al", "Al", "Al", "Na", "Na", "Na", "Na", "Na", "Na", "Na", "Na", "Na", "Na", "Na", "Na", "Na", "Na", "Na", "Na", "Na", "Na", "Na", "Na", "Na", "Na", "Na", "Na", "Na", "Na", "Na", "Na", "Na", "Na", "Na", "Na"], "positions_angstrom": [[-7.13, 6.857, 5.5], [-9.506, 10.972, 5.5], [-0.002, 2.741, 5.5], [-2.378, 6.857, 5.5], [-4.754, 2.741, 5.5], [-3.252, 5.422, 5.658], [-5.628, 9.538, 5.658], [-8.004, 5.422, 5.658], [-10.38, 9.538, 5.658], [-0.876, 1.307, 5.658], [-5.45, 6.817, 5.659], [-7.826, 10.933, 5.659], [-10.203, 6.817, 5.659], [-0.698, 6.817, 5.659], [-3.074, 2.702, 5.659], [-5.559, 4.216, 5.658], [-7.935, 8.332, 5.658], [-10.311, 4.216, 5.658], [-0.807, 4.216, 5.658], [-3.183, 8.332, 5.658], [-7.13, 4.114, 6.536], [-9.506, 8.229, 6.536], [-0.002, 8.229, 6.536], [-2.378, 4.114, 6.536], [-4.754, 8.229, 6.536], [-4.754, 5.486, 6.803], [-7.13, 9.601, 6.803], [-9.506, 5.486, 6.803], [-0.002, 5.486, 6.803], [-2.378, 1.37, 6.803], [-3.855, 4.111, 7.804], [-6.231, 8.226, 7.804], [-8.607, 4.111, 7.804], [-10.983, 8.226, 7.804], [-1.479, 8.226, 7.804], [-8.763, 6.952, 7.804], [-11.139, 11.067, 7.804], [-1.635, 2.836, 7.804], [-4.011, 6.952, 7.804], [-6.387, 2.836, 7.804], [-6.394, 5.396, 7.804], [-8.77, 9.512, 7.804], [-11.146, 5.396, 7.804], [-1.641, 5.396, 7.804], [-4.017, 9.512, 7.804], [-7.128, 6.859, 8.661], [-9.504, 10.974, 8.661], [0.0, 2.744, 8.661], [-2.376, 6.859, 8.661], [-4.752, 2.744, 8.661], [-7.129, 4.109, 9.165], [-9.497, 8.23, 9.013], [-0.005, -0.002, 9.166], [-2.379, 4.111, 9.001], [-4.76, 8.238, 9.176], [-5.691, 6.862, 9.986], [-8.046, 10.961, 9.999], [-10.354, 6.93, 10.067], [-0.913, 6.85, 9.989], [-3.195, 2.814, 10.07], [-7.986, 8.171, 10.1], [-10.23, 3.988, 9.988], [-0.834, 4.051, 10.056], [-3.101, 8.109, 9.989], [-5.478, 4.016, 9.992], [-7.877, 5.597, 9.995], [-10.229, 9.586, 10.074], [-0.714, 1.498, 9.979], [-3.093, 5.469, 10.079], [-5.481, 9.725, 10.006], [-4.816, 5.484, 11.017], [-7.106, 9.656, 11.083], [-9.477, 5.427, 11.023], [-0.019, 5.54, 11.036], [-2.369, 1.33, 11.021], [-7.104, 6.829, 11.28], [-9.483, 11.016, 11.279], [-0.011, 2.682, 11.316], [-2.381, 6.898, 11.306], [-4.81, 2.742, 11.311], [-6.275, 5.526, 12.195], [-8.666, 9.646, 12.171], [-11.027, 5.465, 12.128], [-1.536, 5.522, 12.146], [-3.897, 1.406, 12.135], [-4.027, 4.144, 12.151], [-6.395, 8.266, 12.148], [-8.779, 4.154, 12.201], [-11.157, 8.245, 12.133], [-1.642, 8.28, 12.176], [-3.979, 6.78, 12.135], [-6.358, 2.703, 12.219], [-8.715, 6.789, 12.172], [-11.073, 10.887, 12.164], [-1.6, 2.689, 12.14], [-7.153, 4.156, 12.88], [-9.505, 8.239, 11.55], [-0.007, 8.194, 12.829], [-2.399, 4.126, 11.509], [-4.741, 8.23, 12.787], [-4.51, 5.363, 14.023], [-7.436, 7.546, 14.134], [-12.219, 8.98, 13.99], [-14.114, 11.607, 14.841], [-5.909, 10.325, 14.718], [-9.464, 10.595, 14.18], [-9.901, 5.875, 14.044], [-14.539, 6.277, 14.028], [-4.693, 3.397, 17.612], [-7.595, 4.907, 16.518], [-10.564, 7.477, 17.27], [-13.736, 9.349, 17.468], [-4.906, 7.554, 17.208], [-7.902, 9.517, 17.556], [-10.997, 11.64, 17.149], [-13.725, 13.749, 17.594], [-4.885, 5.414, 20.405], [-7.855, 7.472, 20.405], [-10.825, 9.53, 20.405], [-13.795, 11.587, 20.405], [-4.885, 9.53, 20.405], [-7.855, 11.587, 20.405], [-10.825, 5.414, 20.405], [-13.795, 7.472, 20.405], [-4.885, 3.356, 23.381], [-7.855, 5.414, 23.381], [-10.825, 7.472, 23.381], [-13.795, 9.53, 23.381], [-4.885, 7.472, 23.381], [-7.855, 9.53, 23.381], [-10.825, 11.587, 23.381], [-13.795, 13.645, 23.381]]}, "structure_relaxed_by_DFT": {"cell_angstrom": [[0.0, 8.231, 0.0], [-11.88, 4.115, 0.0], [0.0, 0.0, 28.881]], "elements": ["Al", "Al", "Al", "Al", "Al", "O", "O", "O", "O", "O", "O", "O", "O", "O", "O", "O", "O", "O", "O", "O", "Al", "Al", "Al", "Al", "Al", "Al", "Al", "Al", "Al", "Al", "O", "O", "O", "O", "O", "O", "O", "O", "O", "O", "O", "O", "O", "O", "O", "Al", "Al", "Al", "Al", "Al", "Al", "Al", "Al", "Al", "Al", "O", "O", "O", "O", "O", "O", "O", "O", "O", "O", "O", "O", "O", "O", "O", "Al", "Al", "Al", "Al", "Al", "Al", "Al", "Al", "Al", "Al", "O", "O", "O", "O", "O", "O", "O", "O", "O", "O", "O", "O", "O", "O", "O", "Al", "Al", "Al", "Al", "Al", "Na", "Na", "Na", "Na", "Na", "Na", "Na", "Na", "Na", "Na", "Na", "Na", "Na", "Na", "Na", "Na", "Na", "Na", "Na", "Na", "Na", "Na", "Na", "Na", "Na", "Na", "Na", "Na", "Na", "Na", "Na", "Na"], "positions_angstrom": [[-7.13, 6.857, 5.5], [-9.506, 10.972, 5.5], [-0.002, 2.741, 5.5], [-2.378, 6.857, 5.5], [-4.754, 2.741, 5.5], [-3.252, 5.422, 5.658], [-5.628, 9.538, 5.658], [-8.004, 5.422, 5.658], [-10.38, 9.538, 5.658], [-0.876, 1.307, 5.658], [-5.45, 6.817, 5.659], [-7.826, 10.933, 5.659], [-10.203, 6.817, 5.659], [-0.698, 6.817, 5.659], [-3.074, 2.702, 5.659], [-5.559, 4.216, 5.658], [-7.935, 8.332, 5.658], [-10.311, 4.216, 5.658], [-0.807, 4.216, 5.658], [-3.183, 8.332, 5.658], [-7.13, 4.114, 6.536], [-9.506, 8.229, 6.536], [-0.002, 8.229, 6.536], [-2.378, 4.114, 6.536], [-4.754, 8.229, 6.536], [-4.754, 5.486, 6.803], [-7.13, 9.601, 6.803], [-9.506, 5.486, 6.803], [-0.002, 5.486, 6.803], [-2.378, 1.37, 6.803], [-3.855, 4.111, 7.804], [-6.231, 8.226, 7.804], [-8.607, 4.111, 7.804], [-10.983, 8.226, 7.804], [-1.479, 8.226, 7.804], [-8.763, 6.952, 7.804], [-11.139, 11.067, 7.804], [-1.635, 2.836, 7.804], [-4.011, 6.952, 7.804], [-6.387, 2.836, 7.804], [-6.394, 5.396, 7.804], [-8.77, 9.512, 7.804], [-11.146, 5.396, 7.804], [-1.641, 5.396, 7.804], [-4.017, 9.512, 7.804], [-7.128, 6.859, 8.661], [-9.504, 10.974, 8.661], [0.0, 2.744, 8.661], [-2.376, 6.859, 8.661], [-4.752, 2.744, 8.661], [-7.129, 4.111, 9.17], [-9.497, 8.23, 9.014], [-0.004, -0.002, 9.17], [-2.379, 4.11, 9.002], [-4.758, 8.238, 9.18], [-5.691, 6.858, 9.965], [-8.045, 10.958, 9.979], [-10.361, 6.927, 10.046], [-0.914, 6.846, 9.971], [-3.201, 2.811, 10.049], [-7.978, 8.165, 10.076], [-10.224, 3.992, 9.966], [-0.831, 4.046, 10.036], [-3.094, 8.11, 9.971], [-5.474, 4.015, 9.973], [-7.879, 5.602, 9.974], [-10.228, 9.596, 10.045], [-0.716, 1.497, 9.968], [-3.09, 5.475, 10.057], [-5.482, 9.728, 9.983], [-4.814, 5.486, 11.015], [-7.1, 9.653, 11.078], [-9.473, 5.427, 11.025], [-0.014, 5.545, 11.03], [-2.371, 1.325, 11.026], [-7.098, 6.829, 11.28], [-9.479, 11.021, 11.272], [-0.008, 2.67, 11.319], [-2.38, 6.902, 11.309], [-4.81, 2.738, 11.311], [-6.276, 5.512, 12.155], [-8.661, 9.649, 12.147], [-11.014, 5.464, 12.116], [-1.525, 5.523, 12.13], [-3.897, 1.398, 12.105], [-4.03, 4.15, 12.132], [-6.39, 8.266, 12.119], [-8.765, 4.156, 12.167], [-11.166, 8.252, 12.106], [-1.63, 8.276, 12.163], [-3.983, 6.783, 12.106], [-6.358, 2.7, 12.194], [-8.712, 6.786, 12.153], [-11.068, 10.894, 12.127], [-1.604, 2.681, 12.122], [-7.148, 4.153, 12.922], [-9.504, 8.237, 11.571], [0.01, 8.19, 12.88], [-2.396, 4.127, 11.525], [-4.739, 8.23, 12.834], [-4.59, 5.367, 14.026], [-7.435, 7.606, 14.141], [-12.193, 8.939, 14.018], [-14.101, 11.552, 14.768], [-5.919, 10.363, 14.74], [-9.435, 10.613, 14.163], [-9.884, 5.856, 14.066], [-14.545, 6.292, 14.039], [-4.659, 3.439, 17.546], [-7.609, 4.971, 16.636], [-10.596, 7.437, 17.218], [-13.717, 9.374, 17.412], [-4.892, 7.603, 17.044], [-7.967, 9.509, 17.487], [-11.037, 11.685, 16.96], [-13.694, 13.811, 17.477], [-4.88, 5.415, 20.315], [-7.851, 7.473, 20.315], [-10.821, 9.531, 20.315], [-13.791, 11.588, 20.315], [-4.88, 9.531, 20.315], [-7.851, 11.588, 20.315], [-10.821, 5.415, 20.315], [-13.791, 7.473, 20.315], [-4.88, 3.358, 23.292], [-7.851, 5.415, 23.292], [-10.821, 7.473, 23.292], [-13.791, 9.531, 23.292], [-4.88, 7.473, 23.292], [-7.851, 9.531, 23.292], [-10.821, 11.588, 23.292], [-13.791, 13.646, 23.292]]}, "work_of_adhesion_is_capped": "The calculated work to part is larger than the metal's own work of cohesion, so the work of adhesion is the latter. The work to part is the interface's, and a margin of under about 0.1 J/m² doesn't settle which would break first.", "notes_on_the_results": {"warnings": ["The first layer's atoms have moved sideways against one another by 1.1 Å in rms, so that layer has turned or rearranged under the rest of the film, and the results are for that structure. In PET-MAD this placing takes 1.04 J/m² to part, against a median of 0.97 for all 16.", "The ceramic's top, from which the height is taken, is at its highest Al, and 0.64 Å above the bare face's. Of the atoms in its outer 1 Å, 3 of 8 Al have risen by 0.55 to 0.64 Å and 2 of 8 Al have sunk by 0.71 to 0.76 Å. The rest have kept their heights within 0.1 Å.", "By PET-MAD's energies of known phases, these two would react, by 0.06 eV an atom. This is their contact before any new phase has grown."]}, "run_times": ["search of a film's placings with PET-MAD (132 atoms): 111 s on 16 vCPUs (Intel Xeon).", "r²SCAN+rVV10 relaxation of a slab, 5 runs (32 to 132 atoms): 15 to 273 s each on 16 vCPUs (AMD EPYC, Intel Xeon).", "r²SCAN+rVV10 levels of a slab (132 atoms): 41 s on 16 vCPUs (AMD EPYC)."]}